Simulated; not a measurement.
{"formula": "Cs3La2TbTe6", "space_group": "C2/m", "property": "effective masses", "method": {"name": "r²SCAN+rVV10 without spin–orbit coupling or phonons, as the bare bands' conductivity masses, averaged over each edge's carriers at 300 K", "program": "Our DFT code and BoltzTraP2 26.3.1", "known_error": "We have no test with 4f electrons in the core, and in our tests against HSE06 with spin–orbit coupling, r²SCAN's mean masses were 8% off for the electrons of 12 semiconductors and 13% off for the holes of nine, which were mostly too light."}, "notes": ["A carrier's mass is the harmonic mean over directions.", "The distance to the next band is the least at one k-point, among the states within 0.1 eV of the edge.", "Spin–orbit coupling on its heavy atoms can change the masses markedly.", "Real 4f levels, which are left out, can lie within the gap, and then take the place of a band edge.", "Coordinates of k are in the reciprocal axes of the conventional cell.", "The remaining notes are on the crystal's structure and ground state.", "Tb is calculated as trivalent, with its 4f electrons held in the core, so their moment and levels are left out. Its PAW file is pslibrary's, regenerated with an added f projector that was set by agreement with VASP.", "The gap in r²SCAN+rVV10 is typically 20 to 30% too narrow, by our tests.", "With spin–orbit coupling a gap in r²SCAN+rVV10 is usually too narrow, so it needn't be nearer the real one than the gap without.", "The ground state's values with spin–orbit coupling are our DFT code's without it, plus the changes that VASP finds in r²SCAN, since our DFT code can't add it with our PAW files that hold 4f electrons in the core."], "caution": "The crystal's structure or ground state is in some doubt; see the notes after the results.", "values": {"electron_mass_mₑ": 0.53, "electron_masses_by_direction_mₑ": {"at 2° from the normal to the ab plane": 0.63, "across that direction": 0.49}, "electron_density_of_states_mass_mₑ": 1.3, "effective_density_of_conduction_states_at_300_K_per_cm3": 3.7e+19, "conduction_bottom_at": "zone-boundary point k = (0, 1, 0)", "distance_to_the_next_conduction_band_eV": 0.24, "hole_mass_mₑ": 0.74, "hole_masses_by_direction_mₑ": {"along a": 0.53, "along b": 0.54, "normal to the ab plane": 3.0}, "hole_density_of_states_mass_mₑ": 1.4, "effective_density_of_valence_states_at_300_K_per_cm3": 4e+19, "valence_top_at": "Γ", "distance_to_the_next_valence_band_eV": 0.0}, "structure": {"cell": {"a": 8.063, "b": 13.965, "c": 9.257, "beta": 106.89}, "sites": [["Cs", "2a", 0, 0, 0], ["Cs", "4g", 0, 0.3299, 0], ["La", "4h", 0, 0.1663, 0.5], ["Tb", "2d", 0, 0.5, 0.5], ["Te", "4i", 0.2434, 0, 0.6975], ["Te", "8j", 0.2265, 0.3387, 0.6958]], "relaxed_in": "r²SCAN+rVV10", "starting_structure": "a calculated one from the Alexandria database"}, "ground_state": {"method": "r²SCAN+rVV10", "program": "our DFT code", "energy_above_hull_meV_per_atom": 4, "magnetic_order_without_4f_moments": "none"}, "notes_on_the_results": {"notes": ["Two bands meet at the valence top, to within 5 meV.", "The remaining notes are on the crystal's structure and ground state.", "The ground state's band edges weren't searched for again with spin–orbit coupling, so its gap with that may be too wide."]}, "run_times": {"this_property": ["Our DFT code, r²SCAN+rVV10 single point with band energies, 6 runs (12 atoms, 3×3×3 k-mesh): from 13 s (bands at 33 k-points) to 75 s (bands at 320 k-points) on 16 vCPUs, summing to 3.2 min.", "BoltzTraP2, band interpolation and Boltzmann transport (12 atoms, 6 bands, 749 irreducible k-points): 23 s on 4 vCPUs (AMD EPYC).", "Together these used 54 vCPU-minutes."]}}